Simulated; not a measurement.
{"fragment": "Ti(CH3CH(CH3)O)4", "formula": "TiC12H28O4", "face": "C49-TiSi₂(021)", "about": "Part of a network of reactions for the thermal atomic layer deposition of TiSi2 on itself. The slab was cut from the crystal at rev-vdW-DF2's lattice (a = 3.537, b = 13.585, c = 3.572 Å), and is 8.6 Å thick, with its lowest 56% of atoms held and Si outermost. In rev-vdW-DF2 it had the lowest surface energy, by only 0.1%, of 34 endings of 9 low-index faces that aren't polar, each in its smallest cell, at chemical potentials midway between those of the film's equilibria with its two neighbouring solids. In rev-vdW-DF2's tests of this slab with Cl, CO and an adatom, a finer k-mesh than the energies' moved an energy of adsorption by up to 0.010 eV (0.7%), a wider cell (where the site was the same) by 0.01 eV (0.8%), and more held layers by 0.04 eV (3.3%), where the percentages are of those energies' mean size. By rev-vdW-DF2's static energies this ending would take up more Si even at the film's Si-poor limit, so a lone fragment here binds to a face that would probably be partly covered. The solid TiSi2 of a cycle's reactions is the usual form, against which this one's static energy is -0.015 eV an atom in rev-vdW-DF2. The film is taken to be this form of the crystal, though it may grow in another, or be amorphous.", "method": "Plane-wave PAW DFT. rev-vdW-DF2 made the structures and vibrations, from starts that learned potentials proposed, and r²SCAN+rVV10, optB88-vdW and RPBE are single points on those structures. optB88-vdW is close kin to rev-vdW-DF2, so their agreement shows little, and RPBE has no dispersion, so it binds large fragments too weakly. A star marks what is adsorbed. Each fragment is alone in its cell on a clean face, where a film that grows is crowded and rough. Energies are electronic, with no zero-point energy unless they say so. The slab is Ti42Si84, with its lowest 70 atoms held, in a cell of 1.90 nm² by 27.5 Å, with a dipole correction. Its k-mesh is 2×2 shifted for structures and 2×2 shifted for energies, which are extrapolated from a Gaussian smearing of 0.2 eV. Each energy had a search for lower electronic states. rev-vdW-DF2's also tested for a magnet, and the other methods have spin only where it found one. Free molecules and solids were relaxed in rev-vdW-DF2 too, in cells and meshes of their own, and each method has one cutoff for them and the slab. Atoms count as bonded within 1.22 times the sum of their covalent radii plus 0.1 Å, and hollows of different stacking aren't told apart. Wavenumbers are with the slab held still, so by the reduced mass the stretch of a bond to one of its atoms is too low, by up to about half where that atom is much the lighter.", "search": "The learned potential PET-MAD relaxed 112 starts, which were made by bringing the free molecule down onto the face, so a form that lies behind a barrier isn't among them. It then tried 96 changes to the lowest. Another learned potential relaxed 144 more starts. DFT relaxed 4 of the proposed structures. Its metal stayed off the slab. ", "known_errors": ["Against 9 binding energies of H, O and small molecules on Ru, Rh and Ir, derived from measurements, the mean absolute error was 0.33 eV (29% of the mean size) in rev-vdW-DF2, 0.49 (43%) in r²SCAN+rVV10, 0.33 (29%) in optB88-vdW and 0.29 (25%) in RPBE. In rev-vdW-DF2, all of them were too strong. RPBE's error is mostly that of NH₃ and two alkanes, which it binds too weakly or not at all. In rev-vdW-DF2, 7 differences between them of over 0.2 eV (0.61 on average) were 25% off, and 100% had the right sign. So rev-vdW-DF2 missed our pass mark (0.2 eV and 25%, with differences under 50% off and 85% right in sign). Trends between faces are barely tested. No measured case had a halogen, a precursor or a large ligand, or was on Mo or a compound.", "In all 26 whole reactions that were checked against tabulated enthalpies (of metal halides, carbonyls and RuO₄), all four methods put the way from the gaseous precursor to the film too far uphill, by a mean 1.6 to 1.9 eV a molecule (47% to 57% of the mean size). Their spread doesn't show this error, and how it's shared among the steps is unknown.", "A random 75 early fragments were searched again, about three times as hard and from another seed. In rev-vdW-DF2 that found a state over 0.1 eV lower (3% of a mean formation energy) in 6 of them, by at most 0.8 eV. The larger ones among them had had about 50 to 65 starts on PET-MAD, where later ones have 112."], "first_starts_that_became_something_else_on_PET-MAD": {"Ti(CH3CH(CH3)O)3* + CH3CH(CH3)O*": 1}, "adsorption_energy_eV": {"reaction": "Ti(CH3CH(CH3)O)4(g) → Ti(CH3CH(CH3)O)4*", "rev-vdW-DF2": -1.84, "r²SCAN+rVV10": -2.12, "optB88-vdW": -2.02, "RPBE": 0.65, "range": "2.77 eV, 167% of their mean size (0.28 eV without RPBE)", "signs": "differ, but only by RPBE's"}, "formation_energy_eV": {"reaction": "Ti(solid) + 12 CH4(g) + 4 H2O(g) → Ti(CH3CH(CH3)O)4* + 14 H2(g)", "rev-vdW-DF2": 2.4, "r²SCAN+rVV10": 2.96, "optB88-vdW": 1.78, "RPBE": 7.41, "range": "5.63 eV, 155% of their mean size (1.18 eV without RPBE)", "signs": "agree"}, "desorption": {"about": "Whole, by detailed balance with an ideal gas, assuming that every collision sticks with no barrier, on 15 sites a nm². It may react sooner. The adsorbate's atoms vibrate harmonically on a rigid slab, with imaginary modes and those under 50 cm⁻¹ raised to that, which understates the entropy of what is loosely bound.", "°C": [200, 300, 400], "rev-vdW-DF2_zero_point_change_on_adsorbing_eV": 0.04, "free_energy_of_adsorption_at_10_Pa_eV": {"rev-vdW-DF2": [-0.1, 0.25, 0.6], "r²SCAN+rVV10": [-0.38, -0.03, 0.32], "optB88-vdW": [-0.28, 0.07, 0.42]}, "log10_rate_constant_per_s": {"rev-vdW-DF2": [2.6, 5.9, 8.1], "r²SCAN+rVV10": [-0.4, 3.4, 6.0], "optB88-vdW": [0.7, 4.3, 6.7], "range": [3.0, 2.5, 2.1]}, "unbound_at_this_structure_or_too_weakly_bound_for_a_rate_in": ["RPBE"]}, "in_rev-vdW-DF2": {"bonded": "Ti to 2 Si and 1 Ti; O to 1 Si (×2)", "bonds_to_the_slab_Å": {"Ti1–Si(s)": [3.03, 3.09], "Ti1–Ti(s)": [3.21], "O12–Si(s)": [1.75], "O34–Si(s)": [1.78]}, "own_bonds_Å": {"C2–C6": 1.51, "C6–C8": 1.51, "Ti1–O12": 2.1, "C6–O12": 1.49, "C13–C17": 1.52, "C17–C19": 1.52, "Ti1–O23": 1.79, "C17–O23": 1.43, "C24–C28": 1.52, "C28–C30": 1.52, "Ti1–O34": 2.1, "C28–O34": 1.48, "C35–C39": 1.52, "C39–C41": 1.52, "Ti1–O45": 1.8, "C39–O45": 1.43}, "bader_charge_e": -0.7, "bader_charges_e": {"Ti1": 1.93, "C2": 0.02, "C6": 0.39, "C8": 0.02, "O12": -1.33, "C13": 0.02, "C17": 0.49, "C19": 0.03, "O23": -1.05, "C24": 0.01, "C28": 0.43, "C30": 0.02, "O34": -1.31, "C35": 0.02, "C39": 0.51, "C41": 0.03, "O45": -1.07}, "work_function_eV": {"clean": 4.95, "with_it": 3.75}, "d_band_centre_of_the_bonded_atoms_when_clean_eV": 1.01, "largest_move_of_a_slab_atom_Å": 0.27, "wavenumbers_cm-1": "24 38 45 50 57 66 71 76 77 86 101 108 109 117 127 137 147 156 178 189 196 204 213 223 229 239 250 253 268 272 286 303 318 358 393 395 402 409 416 424 428 447 458 554 563 590 597 770 775 842 848 880 883 898 900 904 908 911 913 913 914 955 978 1077 1085 1088 1101 1109 1113 1116 1128 1145 1146 1155 1165 1300 1306 1309 1311 1314 1315 1331 1340 1341 1346 1350 1350 1359 1364 1365 1366 1416 1419 1420 1422 1423 1426 1429 1431 1432 1433 1438 1438 1446 1452 1453 1456 2869 2873 2915 2936 2938 2940 2941 2944 2945 2946 2949 2956 3002 3009 3009 3010 3011 3012 3014 3016 3017 3018 3018 3025 3026 3028 3029 3038", "poses_and_their_eV_above_it_on_the_structures_mesh": [["Ti to 2 Si and 1 Ti; O to 1 Si (×2)", 0.0], ["Ti to 2 Si and 1 Ti; O to 1 Si (×2)", 0.03], ["Ti to 2 Si and 1 Ti; O to 1 Si (×2)", 0.11]], "structure_Å": "Ti1 0.00 0.00 1.84; C2 -3.58 0.53 2.90; H3 -2.86 0.71 3.71; H4 -3.64 1.42 2.26; H5 -4.57 0.37 3.35; C6 -3.20 -0.70 2.10; H7 -3.99 -0.90 1.35; C8 -2.97 -1.93 2.95; H9 -2.65 -2.78 2.33; H10 -3.91 -2.20 3.45; H11 -2.21 -1.74 3.72; O12 -1.98 -0.41 1.29; C13 0.12 -3.75 3.18; H14 -0.30 -3.79 2.16; H15 0.71 -4.66 3.33; H16 -0.71 -3.74 3.90; C17 1.01 -2.53 3.35; H18 1.86 -2.61 2.65; C19 1.51 -2.38 4.78; H20 0.66 -2.31 5.47; H21 2.13 -1.49 4.90; H22 2.11 -3.26 5.06; O23 0.29 -1.34 2.99; C24 3.21 2.31 2.94; H25 2.38 2.97 2.64; H26 3.56 2.61 3.93; H27 4.03 2.46 2.22; C28 2.78 0.85 2.98; H29 2.04 0.70 3.79; C30 3.95 -0.09 3.19; H31 4.75 0.11 2.45; H32 3.65 -1.14 3.09; H33 4.38 0.07 4.19; O34 2.04 0.47 1.76; C35 -1.39 3.49 3.66; H36 -2.41 3.07 3.70; H37 -1.30 4.25 4.45; H38 -1.25 3.98 2.69; C39 -0.34 2.40 3.87; H40 0.66 2.88 3.83; C41 -0.49 1.68 5.21; H42 -1.49 1.24 5.31; H43 0.25 0.87 5.30; H44 -0.34 2.38 6.04; O45 -0.39 1.47 2.80; Ti(s) 0.28 0.46 -1.33; Si(s) 0.78 -2.01 -0.29; Si(s) -2.10 -0.07 -0.43; Si(s) 2.54 0.87 0.09"}, "run_times": ["a search for a fragment's poses with the learned potential PET-MAD (171 atoms): 2,488 s on 16 vCPUs (AMD EPYC).", "relaxations with a learned potential, and not DFT (171 atoms): 60 s on one shared H100.", "rev-vdW-DF2 relaxation of a slab, 5 runs (126 to 171 atoms): 64 to 2,291 s each on 16 vCPUs (AMD EPYC, Intel Xeon).", "rev-vdW-DF2 single point on a slab, with a search for lower electronic states, 3 runs (126 to 171 atoms): 142 to 328 s each on 16 vCPUs (AMD EPYC, Intel Xeon).", "r²SCAN+rVV10 single point on a slab, with a search for lower electronic states, 2 runs (126 to 171 atoms): 318 to 496 s each on 16 vCPUs (Intel Xeon).", "optB88-vdW single point on a slab, with a search for lower electronic states, 2 runs (126 to 171 atoms): 140 to 409 s each on 16 vCPUs (Intel Xeon).", "RPBE single point on a slab, with a search for lower electronic states, 2 runs (126 to 171 atoms): 38 to 135 s each on 16 vCPUs (AMD EPYC, Intel Xeon).", "rev-vdW-DF2 force constants of an adsorbate by finite differences in the DFT code, 8 runs (171 atoms): 993 to 4,567 s each on 16 vCPUs (AMD EPYC, Intel Xeon)."]}